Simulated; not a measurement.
{"formula": "Zn6VO4(PO4)3", "space_group": "P1", "property": "Seebeck coefficient against doping and temperature", "of": {"carriers": "holes"}, "method": {"name": "Boltzmann equation at a constant relaxation time, on HSE06's bands with spin–orbit coupling, as our own script fitted them to its levels and r²SCAN's", "program": "The DFT code and BoltzTraP2 26.3.1", "known_error": "In our only tests with gaps over 1 eV in r²SCAN, on three oxides and TiCoSb, whose gaps reach 2.2 eV, it fell short of all 14 measured coefficients, typically by a third."}, "notes": ["BoltzTraP2 interpolated the bands from 111 k-points that symmetry leaves distinct, and misses further points near the edges by about 3 meV.", "Each mass is that of one parabolic band with as many holes and the same conductivity or Seebeck coefficient.", "The values without an axis are for grains of all orientations side by side. In so low a symmetry the axes are the conductivity's principal ones, which are found anew at each doping and temperature.", "While one sign of carrier conducts, the coefficient depends on how the relaxation time changes with energy, and not on its length. The second set of values has scattering in proportion to the density of states, which in doped crystals missed measurements by more, nearly always falling short, and sometimes had the wrong sign.", "Doping only moves the Fermi level in the static crystal's bands, which is crude at 10²¹ per cm³. Phonon drag and polarons are left out, and whether the crystal can be so doped or so heated isn't calculated.", "The remaining notes are on the crystal's structure and ground state.", "In our tests on thirteen oxides of pentavalent V, the gap in r²SCAN was from 13% narrower than the measured one to 30% wider, and more often wider."], "caution": "Some of these results are doubtful; see the notes after them.", "structure": {"cell": {"a": 5.323, "b": 8.305, "c": 8.361, "alpha": 74.06, "beta": 71.95, "gamma": 89.96}, "sites": [["Zn", "1a", 0, 0, 0], ["Zn", "1a", 0.0181, 0.466, 0.6331], ["Zn", "1a", 0.3714, 0.9214, 0.2596], ["Zn", "1a", 0.5797, 0.5081, 0.9887], ["Zn", "1a", 0.9057, 0.9586, 0.627], ["Zn", "1a", 0.9702, 0.4393, 0.2464], ["V", "1a", 0.3995, 0.2421, 0.39], ["P", "1a", 0.1358, 0.6871, 0.8657], ["P", "1a", 0.5656, 0.1793, 0.8752], ["P", "1a", 0.8088, 0.7451, 0.3808], ["O", "1a", 0.0413, 0.8613, 0.2231], ["O", "1a", 0.0338, 0.8656, 0.8357], ["O", "1a", 0.1657, 0.6335, 0.7027], ["O", "1a", 0.2455, 0.0415, 0.4345], ["O", "1a", 0.2663, 0.3151, 0.5611], ["O", "1a", 0.2661, 0.1815, 0.9314], ["O", "1a", 0.3289, 0.3766, 0.2096], ["O", "1a", 0.3839, 0.6917, 0.9183], ["O", "1a", 0.5739, 0.7372, 0.3154], ["O", "1a", 0.6366, 0.0666, 0.0383], ["O", "1a", 0.6896, 0.1185, 0.7163], ["O", "1a", 0.6938, 0.3622, 0.8342], ["O", "1a", 0.7308, 0.2409, 0.3341], ["O", "1a", 0.7538, 0.8056, 0.5417], ["O", "1a", 0.9083, 0.5656, 0.4214], ["O", "1a", 0.9125, 0.5653, 0.0258]], "relaxed_in": "r²SCAN", "starting_structure": "a calculated one from the Materials Project"}, "values": {"net_doping_per_cm3": [1e+18, 1e+19, 1e+20, 1e+21], "seebeck_coefficient_microvolt_per_K": {"300 K": [714, 516, 319, 133], "600 K": [789, 590, 392, 197], "900 K": [829, 630, 432, 235]}, "seebeck_coefficient_with_scattering_by_density_of_states_microvolt_per_K": {"300 K": [654, 456, 261, 83], "600 K": [742, 544, 346, 153], "900 K": [791, 593, 394, 198]}, "seebeck_coefficient_by_axis_microvolt_per_K": {"best conducting": {"300 K": [716, 518, 320, 131], "600 K": [785, 587, 389, 193], "900 K": [825, 626, 428, 230]}, "second": {"300 K": [703, 505, 308, 127], "600 K": [788, 590, 392, 199], "900 K": [831, 633, 434, 238]}, "third": {"300 K": [742, 544, 346, 150], "600 K": [798, 600, 402, 203], "900 K": [833, 634, 436, 238]}}, "conductivity_over_relaxation_time_1e18_per_ohm_m_s": {"300 K": [0.0044, 0.044, 0.43, 3.5], "600 K": [0.0026, 0.025, 0.25, 2.2], "900 K": [0.0017, 0.017, 0.17, 1.6]}, "conductivity_over_relaxation_time_by_axis_1e18_per_ohm_m_s": {"best conducting": {"300 K": [0.0058, 0.058, 0.57, 4.8], "600 K": [0.0033, 0.033, 0.32, 2.9], "900 K": [0.0022, 0.022, 0.21, 2.0]}, "second": {"300 K": [0.0055, 0.054, 0.53, 4.0], "600 K": [0.003, 0.03, 0.3, 2.6], "900 K": [0.002, 0.02, 0.2, 1.9]}, "third": {"300 K": [0.002, 0.02, 0.2, 1.8], "600 K": [0.0014, 0.014, 0.14, 1.2], "900 K": [0.00094, 0.0094, 0.093, 0.86]}}, "fermi_level_below_the_valence_band_top_eV": {"300 K": [-0.16, -0.1, -0.04, 0.03], "600 K": [-0.38, -0.26, -0.14, -0.01], "900 K": [-0.62, -0.45, -0.27, -0.08]}, "conductivity_mass_in_electron_masses": {"300 K": [6.4, 6.4, 6.5, 8.0], "600 K": [11, 11, 11, 13], "900 K": [17, 17, 17, 18]}, "seebeck_mass_in_electron_masses": {"300 K": [5.5, 5.5, 5.5, 5.2], "600 K": [4.9, 4.9, 4.9, 4.7], "900 K": [4.5, 4.5, 4.5, 4.3]}, "highest_power_factor_over_relaxation_time_1e10_W_per_m_K2_s": {"300 K": 6.9, "600 K": 8.7, "900 K": 8.6}, "doping_at_that_power_factor_per_cm3": {"300 K": 5e+20, "600 K": 1e+21, "900 K": 1e+21}, "seebeck_coefficient_at_that_power_factor_microvolt_per_K": {"300 K": 180, "600 K": 197, "900 K": 235}, "gap_of_these_bands_eV": 5.18}, "ground_state": {"method": "r²SCAN", "program": "dft", "energy_above_hull_meV_per_atom": 5, "magnetic_order": "none"}, "notes_on_the_results": {"notes": ["The holes are so heavy that they may hop rather than move in bands, which the calculation assumes.", "The bands are r²SCAN's, corrected by a fit to HSE06's own levels at 38 k-points. Near the edges the fit misses a point that is left out of it by about 3 meV, on average.", "The bands have a gap of 5.18 eV, against a gap of 3.81 eV in r²SCAN with spin–orbit coupling.", "Within 0.3 eV of their top, the valence bands have maxima at the zone-boundary point k = (0.5, 0, 0) (one valley), at Γ (one valley, 0.02 eV lower), at a point near k = (0.31, 0.02, 0.12) (2 valleys, 0.09 eV lower), at the zone-boundary point k = (0.5, 0, 0) (one valley, 0.15 eV lower) and further off at other points. Here k is in the reciprocal axes of the conventional cell. Valleys with a barrier of under 15 meV between them count as one.", "The highest power factor is sought among the dopings of 10¹⁷ to 10²¹ per cm³ that give the coefficient the carriers' own sign, and leave the Fermi level within 0.5 eV of the gap. At 600 and 900 K it is still rising at one of those limits."]}, "run_times": {"this_property": ["r²SCAN+SOC single point with band energies, 4 runs (26 atoms, 36 k-points): from 36 s (bands at 8 k-points) to 86 s (bands at 68 k-points) on 16 vCPUs, summing to 3.6 min.", "Gaussian-process model of a hybrid's correction to the bands, 3 runs: 1 to 2 s each on 4 vCPUs (AMD EPYC), summing to 4 s.", "HSE06+SOC single point with band energies, 3 runs (26 atoms, 12 k-points, light settings): from 2.3 min (bands at 9 k-points) to 2.8 min (bands at 12 k-points) on 32 vCPUs (AMD EPYC), summing to 7.9 min.", "BoltzTraP2, band interpolation and Boltzmann transport (26 atoms, 34 bands, 111 irreducible k-points): 6 s on 4 vCPUs (AMD EPYC).", "BoltzTraP2, band interpolation and search for valleys (26 atoms, 34 bands, 111 irreducible k-points): 2 s on 4 vCPUs (AMD EPYC).", "Together these used 5.2 vCPU-hours."]}}